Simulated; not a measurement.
{"material": "amorphous SiO₂/largely crystalline HfO₂ with an oxide layer of 50% Ag and 50% Y, at 10.9×10¹⁴ cations/cm²", "family": "thinner and thicker dipole layers between amorphous silica and largely crystalline hafnia", "design": {"dopant": "Ag", "codopant": "Y", "share": 50, "cations": 12}, "added_cations_1e14_per_cm2": {"Ag": 5.44, "Y": 5.44}, "method": "Learned potentials made this structure. NEP89 quenched the two films, and PET-MAD relaxed them, and then, with every mass set to 25 u, melted the middle of the stack at 5000 K, held it at 3200 K for 4.5 ps, cooled it to 1400 K in 9 ps and then to 100 K, and relaxed it. r²SCAN at 500 eV (PAW, Γ point, dipole correction) then relaxed it for up to 12 steps, towards 0.12 eV/Å. Atoms tagged 0 stayed where the potentials put them, and those tagged 2 moved as one body. The undoped stacks' and crystalline oxides' values were calculated beforehand in the DFT code, with the same PAW files. A threshold shift is the vacuum step of a blank, which is the same stack with a layer of HfO₂, less this stack's. The blank's layer has as many cations as this one. What HSE06 adds to the blank is taken from a blank with eight. No cell was tested for whether bonds still join the silica to the hafnia.", "check_against_measurements": "At this dose the method failed its check. With La, Al and Y, mean shifts from the blank were 0.37 V off, where predicting no shift gives 0.29, though the three came out in the measured order. From the stack with no layer, which wasn't the check's zero, they were 0.20 V off. The measured values were interpolated or scaled from other doses, and the other elements and quantities are unchecked at this one. No measured shift was compared for Ag. Measured with Y alone, in other stacks: −0.14 V for 0.1 nm of its oxide, and −0.22 V for 0.7 nm (Zheng et al., IEEE Transactions on Electron Devices, 2022).", "limits": "There is no silicon channel, gate metal or fixed charge, and the layer was put at the interface by hand. The potentials have no explicit long-range electrostatics. PET-MAD's energies favour large dipoles more than r²SCAN's do, so it probably exaggerates differences between layers. The slab's free faces can set its gap. The melt's height is fixed by an assumed volume for each oxide, which the added thickness mostly repeats.", "note": "This is one small glass. Its step scatters from glass to glass by 0.6 to 1.2 V, depending on the layer, so only the mean of many is a prediction. A state's shares are as the DFT code divides it among the atoms, and another division would give other shares.", "zero_of_the_shifts": "The blank only adds HfO₂ to HfO₂, which should shift nothing, yet its vacuum step lies 0.41 ± 0.05 V from that of the stack with no layer, for an unknown cause. So the zero of these shifts is unsure by about that much, and those from the blank were mostly more negative than the measured ones.", "threshold_shift_of_all_cells_V": {"mean": -1.019, "standard_error": 0.088, "cells": 117, "mean_from_the_stack_with_no_layer": -0.579}, "r2SCAN": {"vacuum_step_hafnia_less_silica_eV": -0.686, "slab_gap_eV": 0.949, "highest_filled_state_shares": {"O": 0.36, "Si": 0.02, "Hf": 0.0, "Ag": 0.61, "Y": 0.01}, "lowest_empty_state_shares": {"O": 0.35, "Si": 0.01, "Hf": 0.02, "Ag": 0.6, "Y": 0.03}, "threshold_shift_V": -1.16, "largest_force_left_eV_per_angstrom": 0.101, "dopants": {"Ag": {"effective_coordination_number": 2.93, "oxygen_bond_angstrom": 2.318, "share_of_its_oxygens_on_Si": 0.62, "share_of_its_oxygens_on_Hf": 0.44}, "Y": {"effective_coordination_number": 5.28, "oxygen_bond_angstrom": 2.265, "share_of_its_oxygens_on_Si": 0.31, "share_of_its_oxygens_on_Hf": 0.69}}, "Si_O_Si_bridges": 43, "oxygens_on_one_Si": 10, "O_O_bonds": 0}, "structure_from_the_learned_potentials": {"cell_angstrom": [10.5, 10.5, 30.0], "elements": "O O Si O O O O Si Si O O Si O O O Si O O Si Si Si O O Si O O O Si O O Si Si O O O O O Si Si O O O Si Si O O Si O O Si O O O O O O O O O Si O Si Si O O O O Si Si O O Si O Hf O Hf O Hf Hf O O Hf Hf O O O O Hf O O O O O O O Hf O Hf O Hf O Hf O O Hf O O Hf O O O Hf O Hf O O O O O Hf O O O Hf O O O O Hf Hf O Hf Hf Hf O O O Hf O O O O O Hf Ag Y O O O O O O O Ag Y Y Y Y Y Ag O O Ag O O Ag Ag O", "tags": "011101000101001110010010000011001100010010101110111010100001101011110111112211121121222211222112111112122111222222221111121112121221121222211222111111111111111111111111", "positions_angstrom": [[2.293, 9.936, 7.278], [7.853, 0.634, 10.132], [5.3, 8.822, 11.312], [2.626, 6.039, 10.575], [10.026, 10.475, 7.483], [9.613, 6.366, 12.356], [7.614, 9.796, 6.174], [3.198, 8.731, 6.683], [0.568, 2.601, 8.751], [4.012, 1.314, 16.344], [9.346, 1.275, 5.386], [5.991, 8.995, 14.398], [1.461, 1.271, 8.758], [9.196, 4.045, 5.517], [2.313, 3.876, 15.585], [6.483, 6.369, 9.856], [5.629, 5.395, 10.822], [6.15, 9.936, 8.33], [1.002, 10.329, 8.177], [7.398, 2.973, 12.982], [3.392, 6.002, 7.559], [3.493, 7.612, 7.836], [8.592, 2.066, 12.251], [0.441, 7.893, 5.883], [5.853, 1.203, 6.368], [0.282, 7.858, 7.524], [1.754, 5.787, 7.626], [6.083, 5.442, 6.825], [8.042, 6.138, 10.203], [5.414, 10.36, 10.732], [0.398, 6.431, 8.335], [9.341, 2.633, 6.306], [6.264, 3.034, 11.792], [3.745, 3.598, 10.839], [2.081, 8.043, 5.611], [0.166, 2.857, 7.209], [4.703, 9.292, 6.201], [2.872, 4.546, 9.866], [6.062, 10.117, 6.713], [10.09, 9.16, 5.302], [2.99, 1.433, 14.047], [6.029, 2.026, 8.829], [2.487, 7.272, 11.701], [9.2, 10.286, 6.078], [0.931, 9.382, 9.463], [1.489, 3.792, 9.419], [0.158, 9.253, 10.856], [9.614, 5.577, 7.739], [10.212, 0.232, 11.394], [3.501, 0.326, 15.092], [9.82, 2.359, 9.802], [6.267, 6.156, 8.268], [3.788, 8.254, 11.502], [4.55, 5.86, 6.358], [1.214, 8.373, 11.737], [10.116, 6.56, 5.371], [7.469, 5.895, 6.052], [5.995, 3.833, 6.829], [8.076, 2.392, 7.286], [6.341, 0.531, 9.542], [6.074, 8.654, 12.758], [9.087, 5.544, 6.163], [9.104, 1.357, 10.878], [3.85, 4.76, 8.529], [9.27, 8.426, 10.741], [2.277, 6.617, 13.151], [6.075, 7.877, 10.254], [9.362, 6.794, 10.86], [6.465, 2.39, 7.311], [6.798, 2.358, 14.382], [0.158, 6.451, 9.899], [5.052, 4.118, 11.669], [6.278, 4.558, 21.028], [8.563, 1.206, 20.619], [4.745, 0.46, 22.689], [8.237, 1.722, 24.268], [3.056, 9.654, 21.105], [0.898, 6.525, 20.627], [3.257, 1.304, 18.207], [6.483, 2.873, 24.697], [9.63, 8.761, 17.637], [3.535, 8.323, 19.488], [9.983, 4.308, 23.165], [8.279, 0.26, 18.981], [4.744, 5.71, 22.683], [9.99, 0.431, 24.642], [1.234, 0.465, 22.684], [4.739, 6.969, 24.265], [2.742, 1.531, 20.348], [8.702, 6.345, 15.41], [9.992, 8.123, 24.695], [8.24, 8.438, 22.881], [4.742, 8.437, 22.876], [6.476, 9.721, 20.993], [2.432, 9.75, 15.61], [4.738, 1.722, 24.268], [6.604, 1.885, 20.859], [4.554, 5.622, 20.584], [1.626, 0.058, 18.375], [6.372, 3.452, 19.396], [5.258, 7.278, 19.678], [1.234, 1.722, 24.266], [4.804, 4.751, 18.819], [1.234, 3.189, 22.875], [1.236, 6.973, 24.261], [2.919, 6.829, 20.802], [9.929, 4.245, 17.208], [1.517, 3.209, 20.231], [6.494, 0.432, 24.639], [4.737, 3.184, 22.873], [2.986, 5.68, 24.627], [9.99, 9.56, 23.168], [8.233, 5.715, 22.684], [2.985, 4.303, 23.162], [8.234, 3.188, 22.877], [1.228, 5.713, 22.682], [1.15, 5.266, 19.092], [4.983, 2.049, 18.989], [3.36, 7.576, 17.679], [1.374, 4.706, 17.094], [2.998, 4.256, 21.086], [2.987, 8.12, 24.693], [0.104, 1.701, 20.38], [5.057, 0.596, 20.601], [10.35, 4.419, 20.957], [6.488, 5.68, 24.641], [9.429, 6.708, 19.88], [6.487, 8.122, 24.698], [8.458, 8.189, 16.122], [6.493, 9.555, 23.17], [8.245, 0.464, 22.686], [1.229, 10.409, 20.395], [9.246, 4.813, 19.077], [6.486, 4.307, 23.167], [7.43, 4.892, 18.172], [9.985, 2.874, 24.695], [2.987, 0.431, 24.635], [8.239, 6.97, 24.269], [2.986, 2.872, 24.693], [2.026, 2.986, 18.27], [9.854, 9.769, 21.026], [1.239, 8.44, 22.871], [9.984, 5.681, 24.637], [2.99, 9.556, 23.168], [9.767, 0.842, 17.318], [4.329, 3.207, 14.91], [8.431, 3.043, 19.584], [1.308, 8.305, 19.601], [1.164, 6.446, 16.234], [4.357, 10.122, 18.925], [7.188, 7.808, 17.651], [8.014, 4.362, 13.512], [10.278, 8.549, 15.046], [0.662, 2.328, 15.311], [7.793, 4.379, 15.765], [8.182, 8.594, 19.449], [5.446, 6.485, 17.399], [0.26, 6.684, 14.186], [1.291, 8.536, 17.056], [8.683, 1.04, 14.837], [7.452, 9.513, 14.903], [4.608, 4.467, 13.157], [4.172, 6.468, 14.269], [5.758, 7.619, 15.227], [5.677, 4.709, 15.964], [0.608, 10.427, 14.203], [7.245, 6.466, 13.194], [4.839, 10.088, 14.535]]}, "structure_after_r2SCAN": {"cell_angstrom": [10.5, 10.5, 30.0], "elements": "O O Si O O O O Si Si O O Si O O O Si O O Si Si Si O O Si O O O Si O O Si Si O O O O O Si Si O O O Si Si O O Si O O Si O O O O O O O O O Si O Si Si O O O O Si Si O O Si O Hf O Hf O Hf Hf O O Hf Hf O O O O Hf O O O O O O O Hf O Hf O Hf O Hf O O Hf O O Hf O O O Hf O Hf O O O O O Hf O O O Hf O O O O Hf Hf O Hf Hf Hf O O O Hf O O O O O Hf Ag Y O O O O O O O Ag Y Y Y Y Y Ag O O Ag O O Ag Ag O", "tags": "011101000101001110010010000011001100010010101110111010100001101011110111112211121121222211222112111112122111222222221111121112121221121222211222111111111111111111111111", "positions_angstrom": [[2.293, 9.936, 7.278], [7.857, 0.625, 10.116], [5.321, 8.828, 11.259], [2.663, 6.058, 10.511], [10.026, 10.475, 7.483], [9.634, 6.318, 12.307], [7.614, 9.796, 6.174], [3.198, 8.731, 6.683], [0.568, 2.601, 8.751], [3.977, 1.37, 15.996], [9.346, 1.275, 5.386], [6.006, 9.099, 14.275], [1.461, 1.271, 8.758], [9.196, 4.045, 5.517], [2.669, 3.953, 15.421], [6.506, 6.361, 9.84], [5.684, 5.355, 10.794], [6.15, 9.936, 8.33], [1.002, 10.329, 8.177], [7.491, 2.996, 12.93], [3.392, 6.002, 7.559], [3.493, 7.612, 7.836], [8.657, 2.063, 12.218], [0.441, 7.893, 5.883], [5.853, 1.203, 6.368], [0.282, 7.858, 7.524], [1.754, 5.787, 7.626], [6.083, 5.442, 6.825], [8.065, 6.138, 10.162], [5.413, 10.374, 10.716], [0.398, 6.431, 8.335], [9.341, 2.633, 6.306], [6.27, 2.975, 11.825], [3.761, 3.608, 10.857], [2.081, 8.043, 5.611], [0.166, 2.857, 7.209], [4.703, 9.292, 6.201], [2.884, 4.536, 9.861], [6.062, 10.117, 6.713], [10.09, 9.16, 5.302], [2.52, 1.029, 13.856], [6.029, 2.026, 8.829], [2.533, 7.275, 11.633], [9.2, 10.286, 6.078], [0.963, 9.361, 9.453], [1.5, 3.782, 9.428], [0.171, 9.241, 10.831], [9.614, 5.577, 7.739], [10.226, 0.225, 11.332], [3.489, 0.222, 14.909], [9.809, 2.371, 9.776], [6.267, 6.156, 8.268], [3.802, 8.29, 11.462], [4.55, 5.86, 6.358], [1.221, 8.353, 11.734], [10.116, 6.56, 5.371], [7.469, 5.895, 6.052], [5.995, 3.833, 6.829], [8.076, 2.392, 7.286], [6.343, 0.537, 9.529], [6.144, 8.64, 12.676], [9.087, 5.544, 6.163], [9.121, 1.343, 10.833], [3.85, 4.76, 8.529], [9.286, 8.412, 10.729], [2.338, 6.584, 13.063], [6.074, 7.865, 10.214], [9.376, 6.78, 10.828], [6.465, 2.39, 7.311], [7.056, 2.399, 14.403], [0.187, 6.442, 9.897], [5.095, 4.107, 11.656], [6.513, 4.528, 20.77], [8.789, 1.232, 20.409], [4.976, 0.433, 22.439], [8.468, 1.695, 24.018], [3.294, 9.655, 20.863], [1.132, 6.507, 20.438], [3.449, 1.301, 17.982], [6.714, 2.846, 24.447], [9.826, 8.799, 17.401], [3.811, 8.293, 19.344], [10.214, 4.28, 22.916], [8.452, 0.274, 18.786], [4.976, 5.682, 22.434], [10.221, 0.404, 24.392], [1.465, 0.438, 22.435], [4.97, 6.942, 24.015], [2.978, 1.521, 20.078], [8.823, 6.493, 15.25], [10.224, 8.095, 24.445], [8.472, 8.411, 22.632], [4.973, 8.409, 22.627], [6.668, 9.686, 20.722], [2.702, 9.511, 15.575], [4.969, 1.695, 24.018], [6.817, 1.882, 20.597], [4.783, 5.57, 20.358], [1.755, 0.11, 18.133], [6.622, 3.44, 19.137], [5.51, 7.25, 19.504], [1.466, 1.695, 24.017], [5.053, 4.728, 18.579], [1.465, 3.162, 22.626], [1.467, 6.946, 24.012], [3.139, 6.794, 20.591], [10.174, 4.193, 16.898], [1.742, 3.194, 19.99], [6.725, 0.404, 24.39], [4.968, 3.156, 22.623], [3.218, 5.653, 24.377], [10.221, 9.532, 22.919], [8.464, 5.688, 22.435], [3.217, 4.276, 22.913], [8.466, 3.161, 22.628], [1.46, 5.686, 22.432], [1.348, 5.297, 18.824], [5.23, 2.028, 18.658], [3.54, 7.435, 17.579], [1.607, 4.763, 16.851], [3.222, 4.229, 20.825], [3.218, 8.093, 24.443], [0.336, 1.69, 20.162], [5.287, 0.592, 20.346], [10.604, 4.433, 20.7], [6.719, 5.653, 24.391], [9.673, 6.708, 19.633], [6.718, 8.094, 24.449], [8.528, 8.315, 15.979], [6.724, 9.528, 22.921], [8.476, 0.437, 22.437], [1.448, 10.4, 20.192], [9.518, 4.821, 18.844], [6.717, 4.28, 22.918], [7.705, 4.91, 17.931], [10.216, 2.846, 24.445], [3.218, 0.403, 24.386], [8.47, 6.942, 24.019], [3.217, 2.844, 24.443], [2.221, 2.991, 18.021], [10.071, 9.75, 20.768], [1.47, 8.412, 22.621], [10.215, 5.654, 24.387], [3.221, 9.528, 22.918], [10.102, 0.732, 17.272], [4.722, 3.342, 14.932], [8.686, 3.059, 19.361], [1.552, 8.322, 19.393], [1.216, 6.498, 16.0], [4.513, 10.112, 18.66], [7.344, 7.906, 17.521], [8.062, 4.428, 13.359], [10.155, 8.806, 14.653], [1.037, 2.336, 15.148], [8.079, 4.481, 15.63], [8.384, 8.605, 19.334], [5.655, 6.53, 17.253], [0.327, 6.876, 13.983], [1.518, 8.445, 17.064], [8.887, 0.94, 14.642], [7.428, 9.65, 14.826], [4.705, 4.511, 13.145], [4.159, 6.594, 14.253], [5.727, 7.779, 15.17], [5.955, 4.791, 15.835], [0.843, 10.326, 14.099], [7.19, 6.49, 13.116], [4.858, 10.237, 14.189]]}, "run_times": ["melt and quench of 2 cells with the learned potential PET-MAD, 64 runs (168 atoms): 2,908 to 5,626 s each on 4 vCPUs (AMD EPYC, Intel Xeon).", "r²SCAN relaxation, 120 runs (168 atoms): 112 to 866 s each on 16 vCPUs (AMD EPYC, Intel Xeon).", "HSE06 single point, 4 runs (168 atoms): 666 to 1,757 s each on 16 vCPUs (AMD EPYC, Intel Xeon)."]}